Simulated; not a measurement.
{"formula": "FeCo14Zn", "space_group": "Amm2", "property": "magnetocrystalline anisotropy and orbital moments", "method": {"name": "r²SCAN with spin–orbit coupling, in the projected form, by second variation, summed by tetrahedra, without the spins' canting", "program": "dft", "known_error": "On 20 ferromagnetic metals in our tests, given their measured structures and orders, it had the measured easy direction for 16 and the anisotropy constant within a factor of two for 10, but another order can reverse its sign. r²SCAN has no unique form for spins that can tilt. On 60 random magnets with small cells, in the DFT code but with smearing, older PAW data and coarser k-meshes, the spin–orbit part in its multicollinear form, which we trust less, differed from the projected form's by a median of 21%, and had the other sign for 6."}, "notes": ["The anisotropy field is 2K/M, the magnetic hardness is √(K/μ₀M²), and the bound on the energy product is for a coercivity as large as that field.", "The anisotropy is for 0 K, and includes the dipolar energy. We haven't tested the orbital moments against measurements.", "An element's sites are numbered as they come in the structure.", "The remaining notes are on the crystal's structure and ground state.", "r²SCAN puts the magnetic metals Cr, Fe and Co too low in energy beside many of their compounds, so one that has been made can seem unstable, most of all where that element is among its competing phases.", "r²SCAN can give a metal moments that are too large, or that the real one lacks, and can choose the wrong order."], "structure": {"cell": {"a": 8.133, "b": 4.99, "c": 8.632}, "sites": [["Fe", "2a", 0, 0, 0], ["Co", "2b", 0.5, 0, 0.1701], ["Co", "2b", 0.5, 0, 0.6713], ["Co", "4c", 0.256, 0, 0.8364], ["Co", "4c", 0.2492, 0, 0.3351], ["Co", "4d", 0, 0.2456, 0.2512], ["Co", "4e", 0.5, 0.247, 0.9193], ["Co", "8f", 0.2558, 0.2523, 0.0879], ["Zn", "2a", 0, 0, 0.5049]], "relaxed_in": "r²SCAN", "starting_structure": "a calculated one from the Alexandria database"}, "values": {"anisotropy_constant_MJ_per_m3": 0.13, "anisotropy_energy_meV_per_magnetic_atom": 0.0092, "easy_axis": "b", "hard_axis": "a", "direction_is_clear_of_the_k_point_error": true, "anisotropy_field_T": 0.17, "magnetic_hardness_parameter": 0.22, "bound_on_the_energy_product_kJ_per_m3": 229, "spin_magnetisation_T": 1.85, "orbital_moments_μB": {"spins along b": {"Fe": 0.063, "Co1": 0.079, "Co2": 0.077, "Co3": 0.077, "Co4": 0.083, "Co5": 0.079, "Co6": 0.083, "Co7": 0.081}, "spins along c": {"Fe": 0.057, "Co1": 0.077, "Co2": 0.08, "Co3": 0.081, "Co4": 0.08, "Co5": 0.077, "Co6": 0.083, "Co7": 0.081}}}, "ground_state": {"method": "r²SCAN", "program": "dft", "energy_above_hull_meV_per_atom": 65, "magnetic_order": "ferromagnetic"}, "notes_on_the_results": {"notes": ["Spin–orbit coupling is added to the collinear state by second variation. In r²SCAN the spin moments within atomic spheres are Fe 2.96, Co1 1.93, Co2 1.94, Co3 1.91, Co4 1.89, Co5 1.89, Co6 1.95, Co7 1.88, Zn −0.06 μB. The magnetic atoms are taken to be those of Fe, Co1, Co2, Co3, Co4, Co5, Co6 and Co7.", "The easiest direction is b. Spins along c cost 0.0092 meV per magnetic atom more, and along a, the hardest, 0.0099. The barrier between the first two is K = 0.126 MJ/m³, to within about 0.022 from the k-points and how they are summed.", "In meV per magnetic atom, the energy along c less that along b is made of +0.0107 from spin–orbit coupling in second variation with smearing, +0.0007 from removing the smearing and −0.0022 from the dipolar fields between the atoms (without a sample's shape). Half the change in each element's spin–orbit energy is Fe +0.0122, Co −0.0009, Zn −0.0005. That splits what two elements cause together equally between them, and would add up to the first part if second order were exact.", "Orbital moments are means over a site's atoms, projected on orthogonalised (Löwdin) atomic orbitals, in second variation, and positive where parallel to the atom's spin.", "The dipolar part is summed over the spin density of the run without spin–orbit coupling. It leaves out each atom's field on itself, taking an atom to be all the points that lie nearest to it.", "In its projected form, r²SCAN sees the spin density only along the direction that is being tested, so a tilt of the spins away from that direction has no exchange field. Symmetry lets the spins cant when they lie along some of these directions. The projected form leaves out the energy of that canting, which can exceed the whole anisotropy, and reverse its sign.", "The finest k-mesh has 6,912 points. The directions' energies are summed on it by tetrahedra, which have no smearing but converge more slowly with the k-mesh. The density, the spin and orbital moments and the elements' shares have a Gaussian smearing of 0.1 eV. The PAW data and the cutoff, of 561 eV, are the defaults of the DFT code."]}, "run_times": {"this_property": ["r²SCAN single point (16 atoms, 256 k-points, spin-polarised): 2.2 min on 8 vCPUs (Intel Xeon).", "NumPy and SciPy, dipolar sum over the spin density: 11 s on 8 vCPUs (Intel Xeon).", "r²SCAN single point with force-theorem magnetic anisotropy, continued from the converged state, 2 runs (16 atoms, 256 k-points, spin-polarised): 12 min (2,048-point k-mesh for the non-self-consistent bands) and 24 min (6,912-point k-mesh for the non-self-consistent bands) on 8 vCPUs (Intel Xeon).", "Together these used 5.1 vCPU-hours."]}}